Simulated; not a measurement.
{"formula": "BaMgSn6", "space_group": "P4/mmm", "property": "optical response and colour of a metal", "method": {"name": "r²SCAN", "program": "dft", "known_error": "In our tests on 21 metals, its reflectance near 633 nm missed the measured one by 4 percentage points in the median, but by 19 to 28 in copper, TiN and AuAl₂, and in an earlier test by 38 in VN."}, "notes": ["The spectrum is that of independent particles, without local fields or spin–orbit coupling. The free electrons' damping isn't calculated, but taken as 0.1 eV. The transitions between bands are smeared by 0.1 eV, and their lifetimes, which would smooth peaks and dips, are left out.", "A reflectance is a flat surface's at normal incidence, and the colour is that of its mirror reflection in daylight. They and ε are means over polarisations. The film is free-standing and has that mean ε, and the sunlight is AM1.5G. The sphere is far smaller than the wavelength, and a value for a range is a mean over photon energy. The dip is the lowest clear local minimum from 390 to 750 nm, and its place is only rough.", "The lowest plasmon is taken as the first energy at which ε₁ rises through zero with an ε₂ under 2, or under 5 if that zero is sharp. The strongest peak of energy loss can lie far higher. Over 8 eV ε₁ often grazes zero, so the plasmon can be many eV wide, and another zero could have counted. Its energy hasn't been tested against measurement.", "The remaining notes are on the crystal's structure and ground state.", "r²SCAN puts grey tin, the reference for Sn, about 0.1 eV per atom too far below white tin, the metal (against the real difference in Mehl et al., arXiv:2010.07168). So a metal's formation energy can be about 0.1 eV too high for each Sn atom, as our fit to measured intermetallics also finds, with a wide scatter. That changes its energy above the hull only where elemental Sn is a competing phase."], "structure": {"cell": {"a": 5.708, "c": 7.628}, "sites": [["Ba", "1a", 0, 0, 0], ["Mg", "1b", 0, 0, 0.5], ["Sn", "2h", 0.5, 0.5, 0.1927], ["Sn", "4i", 0, 0.5, 0.3118]], "relaxed_in": "r²SCAN", "starting_structure": "a calculated one from the Alexandria database"}, "values": {"unscreened_plasma_energy_of_free_electrons_eV": 5.32, "least_unscreened_plasma_energy_over_polarisations_eV": 1.78, "polarisation_of_plasmon_and_onset": "across c", "lowest_plasmon_eV": 11.91, "interband_onset_eV": null, "reflectance_percent": {"450 nm": 58, "550 nm": 61, "633 nm": 59, "650 nm": 60}, "permittivity_at_633_nm": {"ε1": -3.3, "ε2": 20}, "dip_in_reflectance": {"wavelength_nm": 440, "reflectance_percent": 58}, "interband_ε2": {"0.5 eV": 45, "0.75 eV": 28, "1 eV": 22, "1.25 eV": 20, "1.5 eV": 25, "2 eV": 20, "3 eV": 17, "5 eV": 5.6}, "plasmonic_quality_−ε1/ε2_at_633_nm": 0.16, "colour_CIELAB": {"L*": 82, "a*": -2, "b*": 2, "C*": 3}, "sunlight_absorbed_by_an_opaque_piece_percent": 35, "daylight_through_a_10_nm_film_percent": 21, "width_of_hyperbolic_range_eV": 0.64, "absorption_of_a_small_sphere_in_water_um2_per_um3": {"400 to 700 nm": 14, "700 to 1350 nm": 3.8}, "mean_interband_ε2_from_800_to_2500_nm": 26}, "ground_state": {"method": "r²SCAN", "program": "dft", "energy_above_hull_meV_per_atom": 138, "magnetic_order": "none"}, "notes_on_the_results": {"notes": ["The free electrons' plasma energy is 5.32 eV (6.4 across c and 1.8 along c). The plasmon is given for light polarised across c, where the crystal conducts best. With the transitions between bands, the lowest plasmon lies at 11.91 eV, where that polarisation's ε₁ rises through zero and ε₂, with the free electrons' part, is 0.30.", "For light polarised across c, the ε₂ of the transitions between bands is already over 1 at 0.3 eV, the lowest energy that is looked at, so no onset is given. A clear window, in which it stays under 1 just above the plasmon, is looked for only where the plasmon lies under 5 eV.", "At 633 nm, by axis, ε is −9.1 + 20i across c and 8.5 + 22i along c. Depending on the polarisation, it reflects 64% across c and 50% along c, a contrast of 13 points by the unrounded values.", "The absorption of a small sphere of it in water has no strong, clear peak between 0.5 and 5 eV, but rises to 90 μm² per μm³ by 5 eV. The sphere's plasmon needs ε₁ near −3.5 and a small ε₂.", "From 0.58 eV to 1.22 eV the crystal is hyperbolic: ε₁ is negative for one polarisation and positive for another, and in both larger in size than ε₂. The loss matters least at 0.71 eV, where ε is −78 + 51i across c and 18 + 12i along c. Its lower end is set by the positive ε₁, and just beyond it ε is 14 + 14i along c. Its upper end is set by the negative ε₁, and just beyond it ε is −23 + 24i across c."]}, "run_times": {"this_property": ["r²SCAN single point with independent-particle optics (8 atoms, 256 k-points, 126 bands, k·p interpolation between the k-points): 1.7 min on 4 vCPUs (Intel Xeon)."]}}